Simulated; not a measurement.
{"formula": "Ba3Al4O9", "space_group": "P-1", "property": "Seebeck coefficient against doping and temperature", "of": {"carriers": "electrons"}, "method": {"name": "Boltzmann equation at a constant relaxation time, on r²SCAN's bands with spin–orbit coupling", "program": "The DFT code and BoltzTraP2 26.3.1", "known_error": "In our only tests with gaps over 1 eV in r²SCAN, on three oxides and TiCoSb, whose gaps reach 2.2 eV, it fell short of all 14 measured coefficients, typically by a third. Our checks add no k-points between the lines that a note describes, so a value can occasionally be off by several times what they show, above all where many bands cross near an edge, as in a supercell."}, "notes": ["Each mass is that of one parabolic band with as many electrons and the same conductivity or Seebeck coefficient.", "The values without an axis are for grains of all orientations side by side. In so low a symmetry the axes are the conductivity's principal ones, which are found anew at each doping and temperature.", "While one sign of carrier conducts, the coefficient depends on how the relaxation time changes with energy, and not on its length. The second set of values has scattering in proportion to the density of states, which in doped crystals missed measurements by more, nearly always falling short, and sometimes had the wrong sign.", "The highest power factor is sought among the dopings of 10¹⁷ to 10²¹ per cm³ that give the coefficient the carriers' own sign, and leave the Fermi level within 0.5 eV of the gap.", "Doping only moves the Fermi level in the static crystal's bands, which is crude at 10²¹ per cm³. Phonon drag and polarons are left out, and whether the crystal can be so doped or so heated isn't calculated.", "The remaining notes are on the crystal's structure and ground state.", "The gap in r²SCAN is typically 20 to 30% too narrow, by our tests."], "caution": "Some of these results are doubtful; see the notes after them.", "structure": {"cell": {"a": 6.934, "b": 8.154, "c": 9.764, "alpha": 85.05, "beta": 73.61, "gamma": 73.7}, "sites": [["Ba", "2i", 0.0485, 0.0545, 0.1945], ["Ba", "2i", 0.1764, 0.5607, 0.1523], ["Ba", "2i", 0.3032, 0.2176, 0.4627], ["Al", "2i", 0.2607, 0.7221, 0.433], ["Al", "2i", 0.3338, 0.5581, 0.7323], ["Al", "2i", 0.414, 0.1848, 0.8057], ["Al", "2i", 0.4339, 0.8225, 0.9112], ["O", "2i", 0.0386, 0.7902, 0.371], ["O", "2i", 0.2044, 0.6995, 0.6196], ["O", "2i", 0.2317, 0.382, 0.7913], ["O", "2i", 0.2809, 0.0292, 0.8796], ["O", "2i", 0.2953, 0.6813, 0.8825], ["O", "2i", 0.3101, 0.2308, 0.1939], ["O", "2i", 0.3985, 0.5183, 0.3546], ["O", "2i", 0.4162, 0.7982, 0.0947], ["O", "2i", 0.4236, 0.8656, 0.3731]], "relaxed_in": "r²SCAN", "starting_structure": "a guess, made by putting other elements into another crystal's structure, and relaxing or resizing it with learned potentials"}, "values": {"net_doping_per_cm3": [1e+18, 1e+19, 1e+20, 1e+21], "seebeck_coefficient_microvolt_per_K": {"300 K": [-393, -203, -64, null], "600 K": [-484, -288, -117, null], "900 K": [-536, -340, -157, null]}, "seebeck_coefficient_with_scattering_by_density_of_states_microvolt_per_K": {"300 K": [-347, -162, -37, null], "600 K": [-433, -240, -75, null], "900 K": [-482, -286, -106, null]}, "seebeck_coefficient_by_axis_microvolt_per_K": {"best conducting": {"300 K": [-394, -204, -65, null], "600 K": [-486, -291, -121, null], "900 K": [-544, -347, -167, null]}, "second": {"300 K": [-393, -203, -63, null], "600 K": [-483, -287, -115, null], "900 K": [-533, -336, -151, null]}, "third": {"300 K": [-392, -202, -62, null], "600 K": [-481, -286, -113, null], "900 K": [-531, -334, -149, null]}}, "conductivity_over_relaxation_time_1e18_per_ohm_m_s": {"300 K": [0.06, 0.59, 5.5, null], "600 K": [0.057, 0.57, 5.3, null], "900 K": [0.054, 0.53, 5.0, null]}, "conductivity_over_relaxation_time_by_axis_1e18_per_ohm_m_s": {"best conducting": {"300 K": [0.065, 0.65, 6.2, null], "600 K": [0.063, 0.63, 6.0, null], "900 K": [0.061, 0.6, 5.8, null]}, "second": {"300 K": [0.061, 0.6, 5.6, null], "600 K": [0.058, 0.57, 5.4, null], "900 K": [0.054, 0.53, 5.0, null]}, "third": {"300 K": [0.054, 0.53, 4.9, null], "600 K": [0.051, 0.5, 4.6, null], "900 K": [0.047, 0.46, 4.3, null]}}, "fermi_level_above_the_conduction_band_bottom_eV": {"300 K": [-0.05, 0.02, 0.16, null], "600 K": [-0.16, -0.04, 0.15, null], "900 K": [-0.29, -0.11, 0.12, null]}, "conductivity_mass_in_electron_masses": {"300 K": [0.47, 0.47, 0.51, null], "600 K": [0.49, 0.5, 0.53, null], "900 K": [0.52, 0.53, 0.56, null]}, "seebeck_mass_in_electron_masses": {"300 K": [0.46, 0.46, 0.47, null], "600 K": [0.46, 0.46, 0.47, null], "900 K": [0.47, 0.47, 0.47, null]}, "highest_power_factor_over_relaxation_time_1e10_W_per_m_K2_s": {"300 K": 2.8, "600 K": 7.4, "900 K": 12}, "doping_at_that_power_factor_per_cm3": {"300 K": 3e+19, "600 K": 7e+19, "900 K": 1e+20}, "seebeck_coefficient_at_that_power_factor_microvolt_per_K": {"300 K": -132, "600 K": -139, "900 K": -149}, "gap_of_these_bands_eV": 4.41}, "ground_state": {"method": "r²SCAN", "program": "dft", "energy_above_hull_meV_per_atom": 0, "magnetic_order": "none"}, "notes_on_the_results": {"notes": ["The bands have a gap of 4.41 eV, against a gap of 4.42 eV without spin–orbit coupling.", "Within 0.3 eV of their bottom, the conduction bands have minima at Γ (one valley).", "The sums count the calculated bands' states within 1.2 eV of the band edges, with BoltzTraP2's limit on the Fermi function's argument (fd._FD_XMAX) set to 60. For the second set, our script finds the mean squared velocity at each energy in bins of 0.005 meV, on up to eight randomly shifted k-meshes.", "BoltzTraP2 interpolated the bands from 458 k-points that symmetry leaves distinct, and misses further points near the edges by about 1 meV. The crystal's lattice planes lie up to 9.4 Å apart, so each k-point near a band edge was put on a line of 12 across the zone, at right angles to those planes. As a check, the sums were repeated with lines of half as many, and with a Fourier series that is smoother from one line to the next, each time with other random shifts. That changes the given tables of Seebeck coefficients and conductivities by 1% or less, with a coefficient's size taken as at least 86 μV/K and at most 500.", "A null Seebeck coefficient at one doping is where the Fermi level would lie over 0.5 eV beyond the gap, which wasn't calculated."]}, "run_times": {"this_property": ["r²SCAN+SOC single point with band energies, 3 runs (32 atoms, 24 k-points): from 35 s (bands at 20 k-points) to 85 s (bands at 83 k-points) on 16 vCPUs (AMD EPYC), summing to 2.9 min.", "r²SCAN+SOC single point with band energies, 2 runs (32 atoms, 24 k-points): 4.0 min (bands at 178 k-points) and 6.4 min (bands at 177 k-points) on 16 vCPUs (Intel Xeon).", "BoltzTraP2, band interpolation and Boltzmann transport, 3 runs (32 atoms, 24 bands): from 14 s (287 irreducible k-points) to 16 s (458 irreducible k-points) on 4 vCPUs (AMD EPYC), summing to 45 s.", "BoltzTraP2, band interpolation and search for valleys (32 atoms, 24 bands, 109 irreducible k-points): 3 s on 4 vCPUs (Intel Xeon).", "Together these used 3.6 vCPU-hours."]}}